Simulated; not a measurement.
{"formula": "TiV4Mo3", "space_group": "P4/mmm", "property": "magnetic moments under pressure", "method": {"name": "r²SCAN, from cells of slightly less and more volume with the shape and atoms relaxed, at 0 K", "program": "dft", "known_error": "In our tests of r²SCAN on three strongly magnetic metals, the net moment's fall with pressure was within 12% of the measured one in two of them, but three times too small in YFe₂, and in 29 crystals whose d ln m/d ln V was 1 or more, another meta-GGA found no magnetic order in half, and typically differed by a factor of two in the rest."}, "caution": "The crystal's structure or ground state is in some doubt; see the notes after the results.", "structure": {"cell": {"a": 4.347, "c": 6.152}, "sites": [["Ti", "1a", 0, 0, 0], ["V", "4i", 0, 0.5, 0.2565], ["Mo", "1b", 0, 0, 0.5], ["Mo", "1c", 0.5, 0.5, 0], ["Mo", "1d", 0.5, 0.5, 0.5]], "relaxed_in": "r²SCAN", "starting_structure": "a calculated one from the Alexandria database"}, "values": {"log_moment_slope_with_log_volume": 9.03, "hydrostatic_bulk_modulus_GPa": 187}, "ground_state": {"method": "r²SCAN", "program": "dft", "energy_above_hull_meV_per_atom": 36, "magnetic_order": "ferromagnetic"}, "notes_on_the_results": {"notes": ["With 2% less and more volume (steps of 0.02 in ln V), and the shape and atoms relaxed, in the same magnetic order, the pressure changes by +3.91 and −3.56 GPa, which is a bulk modulus of 187 GPa. Each 1% of volume changes a by 0.35% and c by 0.30%.", "The integral of the spin density's size, which is 0.46 μB per atom, changes by −17.55% when squeezed and by +18.58% when stretched, so d ln m/d ln V is 9.03. The net moment changes by −0.293 and +0.276 μB per formula unit.", "The remaining notes are on the crystal's structure and ground state.", "DFT often gives a metal weak moments that the real one lacks, so this one's may not be real."]}, "run_times": {"this_property": ["r²SCAN relaxation in a fixed cell, 7 runs (8 atoms, 720 k-points, spin-polarised): from 12 s (1 step) to 26 s (3 steps) on 16 vCPUs (Intel Xeon), summing to 1.9 min."]}}